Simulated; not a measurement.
{"formula": "Y4GeTe4", "space_group": "C2/m", "property": "point defect", "of": {"defect": "Ge on Te's site", "site": ["Te", "4i", 0.1945, 0, 0.7979]}, "method": {"name": "r²SCAN+rVV10 supercell at one k-point, searched from several starting structures in PBEsol, corrected for its size, and set against HSE06's band edges", "program": "VASP 6.6.1, with our DFT code for the band edges and the permittivity, and pydefect 0.10.1 for the correction", "known_error": "This sort of defect wasn't checked systematically, but donors' levels deeper than 0.1 eV were 0.4 eV from measured ones on average, and anion vacancies' 0.6 eV; formation energies were 0.5 eV off for Schottky and Frenkel pairs, nearly all in halides, and a like calculation of neutral oxygen vacancies was 0.8 eV off; those tests had no host whose gap r²SCAN closes."}, "notes": ["Only the nearest neighbours are listed, so longer bonds may be left out."], "caution": "Some of these results are doubtful; see the notes after them.", "structure": {"cell": {"a": 14.326, "b": 4.29, "c": 10.53, "beta": 120.02}, "sites": [["Y", "4i", 0.1922, 0, 0.2917], ["Y", "4i", 0.4102, 0, 0.0944], ["Ge", "2a", 0, 0, 0], ["Te", "4i", 0.1945, 0, 0.7979], ["Te", "4i", 0.3987, 0, 0.5952]], "relaxed_in": "r²SCAN+rVV10", "starting_structure": "a guess, made by putting other elements into another crystal's structure, and relaxing or resizing it with learned potentials"}, "values": {"host_band_gap_eV": 0.17, "stable_charges": [0, -1], "further_charges_may_be_stable": true, "transition_levels": [{"charges": "0/-1", "above_valence_band_eV": null, "below_conduction_band_eV": null}], "formation_energy_with_fermi_level_at_valence_band_top_eV": {"0": null, "-1": 1.91, "-2": 2.2}, "formation_energy_with_fermi_level_in_mid_gap_eV": 1.82, "growth_for_these_energies": {"favours_the_defect": "most", "chemical_potentials_from_elements_at_0_K_eV": {"Ge": 0.0, "Te": -1.39}, "in_equilibrium_with": ["elemental Ge", "solid Y₂GeTe from Alexandria"]}, "opposite_growth": {"chemical_potentials_from_elements_at_0_K_eV": {"Ge": -0.5, "Te": -1.57}, "in_equilibrium_with": ["solid Y₂Te₃ from the Materials Project", "solid Y₅GeTe₅ from Alexandria"], "adds_to_formation_energy_eV": 0.32}, "unpaired_electrons": {"-1": 1}}, "ground_state": {"method": "r²SCAN+rVV10", "program": "our DFT code", "energy_above_hull_meV_per_atom": 0, "magnetic_order": "none"}, "notes_on_the_results": {"notes": ["Charges from 0 to −2 were calculated, in a supercell of 54 atoms whose images lie 11.3 Å apart. There, at one mean-value k-point, away from Γ, VASP relaxed ten defect structures with PBEsol, and then, with r²SCAN+rVV10, the best at each charge that the defect held. A relaxation stops, often at its first step in the second functional, once it is predicted to gain under 4 meV more in the first or 8 meV in the second, and that gain is counted. One that runs out of steps may have up to 50 meV left. The size correction (after Kumagai and Oba) uses a static permittivity of 17 to 24 by axis, from our DFT code's perturbation theory with r²SCAN. That functional gives this crystal next to no gap, so the permittivity is a rough one, from a coarse k-mesh that avoids the points of high symmetry. Of two sites it is on the one that is lowest at a charge of −2, by 0.39 eV in PBEsol. Its other charges were started only there, and on another site its levels may differ.", "Aligned by the mean electrostatic potential, HSE06's valence-band top lies 0.13 eV below r²SCAN+rVV10's, and its conduction-band bottom 0.05 eV above r²SCAN+rVV10's, whose gap is 0.00 eV with the supercell's settings. Since its bands meet or nearly do, r²SCAN+rVV10's edges needn't be the same states as HSE06's, so whatever rests on them is rough. Spin–orbit coupling is left out, and may narrow that gap by up to a few tenths of an eV. Unless it is said below, a deep level stays put while those edges move, so its depth changes by that edge's shift.", "The level (0/−1) isn't given: a further hole may well be held like the one before it, but this method can't show how deeply. It isn't known whether the defect can turn positive.", "At a charge of −1, with one unpaired electron and 68% of the atoms' spin on one Ge and one Y, it has 5 Y at 2.92 to 2.99 Å, where Te had 5 Y at 3.10 to 3.14 Å.", "Not every starting structure settled in the search for a distortion that traps a hole at a charge of −2, so a lower state at a charge of −1 may have been missed.", "These further numbers aren't settled. A state at a charge of 0 isn't counted, since some of the charge is in a band. If it is counted, then by r²SCAN+rVV10's own states, at 0, −1 and −2, (0/−1) lies 0.17 eV inside the valence band. A carrier in a wide orbital is counted from its band edge there, and moves with it from r²SCAN to HSE06. The energy of so spread a hole depends on the cell. At its one k-point, the perfect crystal's highest filled level lies 0.43 eV below the valence-band top.", "These numbers aren't settled, and are only for information. With the Fermi level at the valence-band top, the formation energy came out at 1.90 eV or less at a charge of 0. A bound isn't a run's energy, but that of the next charge with a weakly bound carrier added.", "The remaining notes are on the crystal's structure and ground state.", "The ground state's bands, in r²SCAN+rVV10, touch or overlap only slightly, and that functional can close a real gap."]}, "run_times": {"this_property": ["Our DFT code, r²SCAN single point (9 atoms, 36 k-points): 16 s on 4 vCPUs (Intel Xeon).", "Our DFT code, r²SCAN single point (9 atoms, 300 k-points): 16 s on 16 vCPUs (Intel Xeon).", "Our DFT code, r²SCAN single point with band energies, 2 runs (9 atoms, 180 k-points): 9 s (bands at 27 k-points) and 21 s (bands at 233 k-points) on 16 vCPUs.", "Our DFT code, r²SCAN single point with band energies (9 atoms, 81 k-points, bands at 4 k-points): 22 s on 4 vCPUs (Intel Xeon).", "Our DFT code, HSE06 single point with band energies, 2 runs (9 atoms, 81 k-points, bands at 5 k-points): 3.5 to 4.8 min each on 16 vCPUs.", "Our DFT code, r²SCAN DFPT permittivity and Born charges with their ground state (9 atoms, 30 k-points): 2.5 min on 16 vCPUs (Intel Xeon).", "Our DFT code, r²SCAN DFPT Γ-point phonons with their ground state (9 atoms, 30 k-points): 4.7 min on 16 vCPUs (AMD EPYC).", "pydefect, finite-size charge corrections, 8 runs: 2 to 3 s each on 4 vCPUs, summing to 18 s.", "Its runs, timed or not, include those on the perfect crystal, and any on an element, but not those behind its hull of competing phases."]}}